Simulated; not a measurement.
{"formula": "CuMgVO4", "space_group": "Cmcm", "property": "point defect", "of": {"defect": "Mg on V's site"}, "method": {"name": "r²SCAN supercell at one k-point, searched from several starting structures in PBEsol, relaxed in VASP, given its energies by single points in our DFT code, corrected for its size, and set against HSE06's band edges", "program": "VASP 6.6.1 for the supercells' structures, with our DFT code for their energies, our DFT code for the band edges and the permittivity, and pydefect 0.10.1 for the correction", "known_error": "This sort of defect wasn't checked systematically, but donors' levels deeper than 0.1 eV were 0.4 eV from measured ones on average, and anion vacancies' 0.6 eV; formation energies were 0.5 eV off for Schottky and Frenkel pairs, nearly all in halides, and a like calculation of neutral oxygen vacancies was 0.8 eV off. All those tests but the oxygen vacancies' had VASP's energies for the supercells, and not our DFT code's. The cells weren't relaxed again in our DFT code, which would usually change the energies only slightly."}, "notes": ["Charges from +1 to −3 were calculated, in a supercell of 84 atoms whose images lie 9.6 Å apart. There, at one mean-value k-point, away from Γ, VASP relaxed 17 defect structures with PBEsol, and then, with r²SCAN, the best at each charge that the defect held. A relaxation stops, often at its first step in the second functional, once it is predicted to gain under 4 meV more in the first or 8 meV in the second, and that gain is counted. One that runs out of steps may have up to 50 meV left. The size correction (after Kumagai and Oba) uses a static permittivity of 9.6 to 16.5 by axis.", "O₂ is taken as no richer than at 1000 K and 1 bar, and all else is at 0 K.", "The remaining notes are on the crystal's structure and ground state.", "r²SCAN binds monovalent Cu in oxides too weakly against divalent Cu and the metal, by about 0.1 eV for each Cu atom in our test against measurement. So it makes Cu₂O unstable against CuO and Cu, though the real one is stable.", "r²SCAN puts Cu's and Ag's filled d levels too high, so such a compound's gap is typically 0.8 to 1.5 eV too narrow, and can close."], "caution": "Some of these results are doubtful; see the notes after them.", "values": {"host_band_gap_eV": 2.64, "stable_charges": null, "transition_levels": [{"charges": "0/-1", "above_valence_band_eV": null, "below_conduction_band_eV": null}, {"charges": "-1/-2", "above_valence_band_eV": null, "below_conduction_band_eV": null}, {"charges": "-2/-3", "above_valence_band_eV": null, "below_conduction_band_eV": null}], "formation_energy_with_fermi_level_at_valence_band_top_eV": {"0": null, "-1": null, "-2": null, "-3": 8.41}, "formation_energy_with_fermi_level_in_mid_gap_eV": null, "growth_for_these_energies": {"favours_the_defect": "most", "chemical_potentials_from_elements_at_0_K_eV": {"Mg": -4.76, "V": -5.14}, "in_equilibrium_with": ["the phases into which the crystal would decompose, in its place", "elemental Cu", "solid CuO from the Materials Project", "solid Mg₂V₂O₇ from the Materials Project", "solid Mg₃V₂O₈ from the Materials Project"]}, "opposite_growth": {"chemical_potentials_from_elements_at_0_K_eV": {"Mg": -4.92, "V": -4.99}, "in_equilibrium_with": ["the phases into which the crystal would decompose, in its place", "elemental Cu", "solid CuO from the Materials Project", "solid Mg₂V₂O₇ from the Materials Project", "solid Cu₂V₂O₇ from the Materials Project"], "adds_to_formation_energy_eV": 0.32}, "unpaired_electrons": {"0": 1, "-1": 2, "-2": 1, "-3": 0}}, "structure": {"cell": {"a": 5.7, "b": 8.624, "c": 6.246}, "sites": [["Cu", "4c", 0, 0.3362, 0.25], ["Mg", "4a", 0, 0, 0], ["V", "4c", 0, 0.6436, 0.25], ["O", "8f", 0, 0.2412, 0.5299], ["O", "8g", 0.2479, 0.0231, 0.25]], "relaxed_in": "r²SCAN", "starting_structure": "a calculated one from the Materials Project"}, "ground_state": {"method": "r²SCAN", "program": "our DFT code", "energy_above_hull_meV_per_atom": 19, "magnetic_order": "none"}, "notes_on_the_results": {"notes": ["Aligned by the mean electrostatic potential, HSE06's valence-band top lies 0.94 eV below r²SCAN's, and its conduction-band bottom 0.35 eV above r²SCAN's, whose gap is 1.35 eV with the supercell's settings. Unless it is said below, a deep level stays put while those edges move, so its depth changes by that edge's shift.", "The formation energies and levels are from single points in our DFT code with r²SCAN, at the same k-point, on the structures that VASP relaxed: the perfect cell's and the defect's at charges of +1, 0, −1, −2 and −3, and also as the trapped hole distorts it. The elements' energies are our DFT code's too, as the chemical potentials are. The structures, the spins, the orbitals that decide which states count and the relaxation that follows a capture are VASP's. So are r²SCAN's own gap and band edges above, and the energy by which the perfect crystal traps a carrier, which therefore compares only roughly with the energies here.", "At a charge of 0 the hole has a wide orbital made of the band's own states, so that hole's energy is counted from the valence-band top, and moves with it from r²SCAN to HSE06. It isn't clear whether one of its orbitals shifts with a band edge from r²SCAN to HSE06, which leaves its acceptor level unsettled.", "At a charge of −3, it has 4 O at 1.91 Å, where V had 4 O at 1.70 to 1.77 Å, and 2 Cu atoms have moved 0.8 to 0.9 Å towards the defect's site. At a charge of −2, with one unpaired electron and 36% of the atoms' spin on one Cu, it has 4 O at 1.86 to 1.95 Å, where V had 4 O at 1.70 to 1.77 Å, and lies 0.3 Å off the site, and 2 Cu atoms have moved 0.9 to 1.2 Å towards the defect's site. At a charge of −1, with two unpaired electrons and 77% of the atoms' spin on five Cu and two O, it has 4 O at 1.87 to 1.95 Å, where V had 4 O at 1.70 to 1.77 Å, and lies 0.3 Å off the site, and 2 Cu atoms have moved 1.1 Å towards the defect's site. At a charge of 0, with one unpaired electron and 62% of the atoms' spin on three Cu, it has 4 O at 1.86 to 1.98 Å, where V had 4 O at 1.70 to 1.77 Å, and lies 0.4 Å off the site, and 2 Cu atoms have moved 1.2 Å towards the defect's site.", "These energies put the crystal 19 meV per atom above its competing phases of other formulas, which is within the functional's error, so it is taken as level with them, which narrows the chemical potentials' range or fixes them.", "This method gives each carrier all of its band edge's move from r²SCAN to HSE06, or none of it, though a carrier may really take a part. Carriers that several atoms near the defect share are given none, which may leave the calculated state too low at a charge of 0, −1 and −2. Carriers in a wide orbital are given all of it, which raises the calculated state by 1.9 eV at a charge of +1, and may be too much. So the energy at a charge of +1, 0, −1 or −2 turns on that, and isn't settled. That leaves the list of stable charges, the formation energy in mid-gap and the levels (0/−1), (−1/−2) and (−2/−3) unsettled.", "By this method, the last electron at a charge of −3 is bound hardly more deeply, if at all, than one that traps itself in the perfect crystal, which gains 0.24 eV with its self-interaction avoided. So it may belong or pass to the host, and that charge may not be stable. Each charge's spin was chosen at a k-point that splits degenerate levels, and in PBEsol unless another came close there, so a higher one may be the true one. Only the nearest neighbours are listed, so longer bonds may be left out. In such a compound of V, HSE06's gap may be too wide as well as too narrow, and the levels' depths err with it. The edges' error also passes into the formation energies of charged states, and of those with a shallow or localised carrier.", "With two or more holes, this defect may have a lower structure than the search found, since two O atoms can then bond, and not every pair was tried. So the values that this is likeliest to change aren't given, and the others are for the structures that were found."]}, "run_times": {"this_property": ["Our DFT code, r²SCAN single point (14 atoms, 60 k-points): 9 s on 4 vCPUs (AMD EPYC).", "Our DFT code, HSE06 single point with band energies (14 atoms, 180 k-points, bands at 3 k-points): 1.7 min on 16 vCPUs (AMD EPYC).", "Our DFT code, r²SCAN single point with band energies (14 atoms, 180 k-points, bands at 4 k-points): 14 s on 4 vCPUs (AMD EPYC).", "Our DFT code, r²SCAN DFPT Γ-point phonons, permittivity and Born charges with their ground state (14 atoms, 128 k-points, further k-points of its own for the field's response): 36 s on 16 vCPUs (AMD EPYC).", "pydefect, finite-size charge corrections, 27 runs: 2 to 6 s each on 4 vCPUs (AMD EPYC), summing to 78 s.", "Our DFT code, r²SCAN single point, 7 runs (84 atoms, 1 k-point): from 25 s to 2.6 min (spin-polarised) on 4 vCPUs (Intel Xeon), summing to 8.6 min.", "Our DFT code, r²SCAN single point with band energies (14 atoms, 180 k-points, bands at 16 k-points): 26 s on 4 vCPUs (Intel Xeon).", "Its runs, timed or not, include those on the perfect crystal, and any on an element, but not those behind its hull of competing phases."]}}